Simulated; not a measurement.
{"formula": "C9H16N2O4S", "space_group": "P2_1", "property": "band gap", "method": {"name": "HSE06, without phonons or spin–orbit coupling, but for the values that name the coupling", "program": "dft", "known_error": "In our tests on crystals of molecules or rare-gas atoms, HSE06's gap was 2 to 4.6 eV narrower than our G₀W₀'s and 3.8 narrower than one measured band gap, though 0.3 above one edge of absorption."}, "notes": ["HSE06's band edges were sought on its k-mesh, at points where the ground state's bands lie at or near their edges, and where its own levels pointed to a narrower gap. So a place that symmetry doesn't fix is usually taken from those bands, and is only rough.", "Coordinates of k are in the reciprocal axes of the conventional cell."], "values": {"band_gap_eV": 6.27, "gap_type": "indirect", "valence_top_at": "near k = (0.33, 0, 0.4)", "conduction_bottom_at": "zone-boundary point k = (0, 0, 0.5)", "least_direct_gap_eV": 6.33, "least_direct_gap_at": "near k = (0.28, 0, 0.32)", "band_gap_with_spin_orbit_eV": 6.27}, "structure": {"cell": {"a": 5.327, "b": 9.46, "c": 10.517, "beta": 91.77}, "sites": [["C", "2a", 0.0003, 0, 0.2596], ["C", "2a", 0.1923, 0.9409, 0.5362], ["C", "2a", 0.2582, 0.1923, 0.8679], ["C", "2a", 0.2684, 0.9569, 0.2964], ["C", "2a", 0.3013, 0.0675, 0.7799], ["C", "2a", 0.3319, 0.1653, 0.443], ["C", "2a", 0.3528, 0.16, 0.0036], ["C", "2a", 0.3468, 0.0041, 0.4303], ["C", "2a", 0.3599, 0.6587, 0.9866], ["H", "2a", 0.0342, 0.612, 0.7215], ["H", "2a", 0.0096, 0.8998, 0.5041], ["H", "2a", 0.0412, 0.4824, 0.8413], ["H", "2a", 0.0567, 0.2128, 0.8712], ["H", "2a", 0.0516, 0.2642, 0.0837], ["H", "2a", 0.1351, 0.4389, 0.6873], ["H", "2a", 0.2333, 0.9687, 0.8208], ["H", "2a", 0.2797, 0.0572, 0.0316], ["H", "2a", 0.2896, 0.8423, 0.2895], ["H", "2a", 0.3029, 0.3698, 0.0646], ["H", "2a", 0.3129, 0.2515, 0.1828], ["H", "2a", 0.2931, 0.8613, 0.5927], ["H", "2a", 0.3506, 0.2872, 0.8329], ["H", "2a", 0.402, 0.004, 0.2316], ["H", "2a", 0.4555, 0.4771, 0.5505], ["H", "2a", 0.4972, 0.0544, 0.7544], ["O", "2a", 0.1364, 0.6064, 0.341], ["O", "2a", 0.2561, 0.7676, 0.9402], ["O", "2a", 0.252, 0.5517, 0.0286], ["O", "2a", 0.3956, 0.245, 0.357], ["N", "2a", 0.2487, 0.2137, 0.5564], ["N", "2a", 0.2503, 0.2681, 0.0902], ["S", "2a", 0.1281, 0.0892, 0.6344]], "relaxed_in": "r²SCAN+rVV10", "starting_structure": "a measured one from the Crystallography Open Database"}, "ground_state": {"method": "r²SCAN+rVV10", "program": "dft", "energy_above_hull_meV_per_atom": 172, "band_gap_eV": 4.97, "magnetic_order": "none"}, "notes_on_the_results": {"notes": ["Spin–orbit coupling doesn't change the gap in r²SCAN on this structure, and so is taken not to change HSE06's."]}, "run_times": {"this_property": ["HSE06 single point with band energies (64 atoms, 12 k-points, bands at 8 k-points): 47 s on 16 vCPUs (AMD EPYC).", "r²SCAN single point, 2 runs (64 atoms): 5 s (20 k-points) and 21 s (72 k-points) on 16 vCPUs (AMD EPYC).", "r²SCAN single point with band energies, 3 runs (64 atoms, 20 k-points): from 23 s (bands at 20 k-points) to 30 s (bands at 56 k-points) on 16 vCPUs (AMD EPYC), summing to 77 s.", "r²SCAN+SOC single point with band energies (64 atoms, 20 k-points, with a search for the band edges over many further k-points): 2.4 min on 16 vCPUs (AMD EPYC).", "Together these used 78 vCPU-minutes.", "Of these, the runs added for a study of the band edges with spin–orbit coupling (methods run: r²SCAN, r²SCAN+SOC) used 66 vCPU-minutes.", "A calculation may also rest on runs that weren't added for it."]}}